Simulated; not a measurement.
{"formula": "HgCdS2", "space_group": "Pmn2_1", "property": "point defect", "of": {"defect": "Hg on Cd's site"}, "method": {"name": "DD-RSH-CAM supercell at one k-point, with the atoms held where r²SCAN+rVV10 left them after a search in PBEsol, and corrected for its size", "program": "VASP 6.6.1, with our DFT code for the band gap and the permittivities, and pydefect 0.10.1 for the correction", "known_error": "This sort of defect wasn't checked systematically, but donors' levels deeper than 0.1 eV were 0.4 eV from measured ones on average, and anion vacancies' 0.2 eV."}, "notes": ["Charges from +2 to −2 were calculated, in a supercell of 48 atoms whose images lie 9.9 Å apart. There, at one mean-value k-point, away from Γ, VASP relaxed 15 defect structures with PBEsol, and then, with r²SCAN+rVV10, the best at each charge that the defect held. A relaxation stops, often at its first step in the second functional, once it is predicted to gain under 4 meV more in the first or 8 meV in the second, and that gain is counted. One that runs out of steps may have up to 50 meV left. The size correction (after Kumagai and Oba) uses a static permittivity of 12.4 to 14.1 by axis.", "An electron that might trap itself beside it wasn't sought. This Hg has no valence electron left to give once the defect's charge is 0, so at +2 the further holes are on the host's atoms, some of which may have formed a new bond. Only the nearest neighbours are listed, so longer bonds may be left out.", "The remaining notes are on the crystal's structure and ground state.", "Without spin–orbit coupling, a narrow gap in r²SCAN+rVV10 of a compound of Sb, Te, Hg or Tl can be too wide as well as too narrow."], "caution": "Some of these results are doubtful; see the notes after them.", "structure": {"cell": {"a": 4.162, "b": 7.18, "c": 6.78}, "sites": [["Hg", "2a", 0, 0.0849, 0], ["Cd", "2a", 0, 0.4174, 0.4981], ["S", "2a", 0, 0.0846, 0.6222], ["S", "2a", 0, 0.4207, 0.1242]], "relaxed_in": "r²SCAN+rVV10", "starting_structure": "a calculated one from the Alexandria database"}, "values": {"host_band_gap_eV": 1.6, "stable_charges": [2, 0], "transition_levels": [{"charges": "+2/0", "above_valence_band_eV": 0.21, "below_conduction_band_eV": 1.39}]}, "ground_state": {"method": "r²SCAN+rVV10", "program": "our DFT code", "energy_above_hull_meV_per_atom": 25, "magnetic_order": "none"}, "notes_on_the_results": {"notes": ["VASP then ran DD-RSH-CAM on two of the defect's structures and on the perfect cell, with the atoms held. Those are the states that were stable in r²SCAN or might become so, and the hybrid hasn't tested any other charge. The valence-band top is the perfect cell's highest level, moved by r²SCAN's step from its k-point to the true top, and the gap of 1.6 eV is DD-RSH-CAM's by our DFT code. These values leave out spin–orbit coupling, which narrows the ground state's gap by 0.02 eV. DD-RSH-CAM's share of exact exchange falls from 100% at short range to 14% at long range, which is the inverse of the crystal's electronic permittivity, and is half way between at 0.4 Å.", "As the Fermi level rises through the gap, the defect's charge goes from +2 to 0. (+2/0) lies 0.21 eV above the valence-band top and 1.39 eV below the conduction-band bottom. It takes more than one electron at once (negative U), and there the charge +1 lies at most 0.21 eV higher (as 0 with a free hole). No negative state was found to be stable in the gap.", "Counting from the valence-band top, the study from r²SCAN+rVV10's energies, in HSE06's gap of 1.2 eV, has no level in the gap.", "At a charge of 0, it has 4 S at 2.55 Å, where Cd had 4 S at 2.53 Å. At a charge of +2, it has 4 S at 2.37 to 2.89 Å, where Cd had 4 S at 2.53 Å, and lies 1.0 Å off the site, and 2 S atoms have moved 1.0 to 1.1 Å off their sites.", "That near the valence-band top, and at so high a charge, (+2/0) may not lie in the gap at all, given the error of the correction for the cell's size."]}, "run_times": {"this_property": ["Our DFT code, r²SCAN DFPT permittivity and Born charges with their ground state (8 atoms, 180 k-points, further k-points of its own for the field's response): 51 s on 16 vCPUs (AMD EPYC).", "Our DFT code, RPA@r²SCAN dielectric matrix at one q-point with its ground state (8 atoms, 2 k-points, 845 empty bands, 150 eV screening cutoff): 12 s on 16 vCPUs (AMD EPYC).", "Our DFT code, DD-RSH-CAM single point (8 atoms, 108 k-points): 2.1 min on 16 vCPUs (AMD EPYC).", "Our DFT code, r²SCAN single point, 2 runs (8 atoms): 9 s (54 k-points) and 19 s (180 k-points) on 4 vCPUs (AMD EPYC).", "Our DFT code, r²SCAN single point with band energies (8 atoms, 128 k-points, bands at 142 k-points): 17 s on 16 vCPUs (AMD EPYC).", "Our DFT code, r²SCAN single point with band energies, 2 runs (8 atoms, bands at 4 k-points): 15 s (108 k-points) and 17 s (128 k-points) on 4 vCPUs (AMD EPYC).", "Our DFT code, HSE06 single point (8 atoms, 108 k-points): 58 s on 16 vCPUs (AMD EPYC).", "Our DFT code, r²SCAN DFPT Γ-point phonons, permittivity and Born charges with their ground state (8 atoms, 180 k-points, further k-points of its own for the field's response): 65 s on 16 vCPUs (AMD EPYC).", "pydefect, finite-size charge corrections, 15 runs: 2 s each on 4 vCPUs (AMD EPYC), summing to 30 s.", "Its runs, timed or not, include those on the perfect crystal, and the semilocal search for the defect's structures."]}}